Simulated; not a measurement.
{"formula": "Zr4VNi4P4", "space_group": "I4/m", "property": "electric field gradients and quadrupole couplings", "method": {"name": "r²SCAN", "program": "our DFT code", "known_error": "In our tests on 74 crystals, 83 quadrupole couplings of various elements lay typically 10% from the measured ones, and within 25% four times in five, though small ones can be far off."}, "notes": ["The gradients are for atoms at rest. Vzz is the tensor's principal value of largest size. A coupling is the size of eQVzz/h, for the isotope's tabulated quadrupole moment Q (Stone, IAEA, INDC(NDS)-0833, 2021).", "The gradient at Ni is less sure than the known error says. In our repeats of gradients over 0.3 × 10²¹ V/m² that passed our other checks, our DFT code's and VASP's sizes differed by over a quarter at 17 of 48 sites of Ni and 12 of 44 of Ir, against 4% of all others."], "caution": "Some of these results are doubtful; see the notes after them.", "values": {"sites": {"Zr": {"Vzz_1e21_V_per_m2": -3.01, "asymmetry": 0.58, "isotope": "91Zr", "quadrupole_coupling_size_MHz": 12.8, "highest_NQR_line_MHz": 3.63}, "V": {"Vzz_1e21_V_per_m2": -2.02, "asymmetry": 0.0, "Vzz_axis": "along c", "isotope": "51V", "quadrupole_coupling_size_MHz": 2.54, "highest_NQR_line_MHz": 0.544}, "Ni": {"Vzz_1e21_V_per_m2": 3.06, "asymmetry": 0.05, "isotope": "61Ni", "quadrupole_coupling_size_MHz": 12.0, "highest_NQR_line_MHz": 6.0}, "P": {"Vzz_1e21_V_per_m2": 2.53, "asymmetry": 0.45}}}, "structure": {"cell": {"a": 10.04, "c": 3.655}, "sites": [["Zr", "8h", 0.3029, 0.3732, 0], ["V", "2a", 0, 0, 0], ["Ni", "8h", 0.108, 0.5803, 0], ["P", "8h", 0.0561, 0.2578, 0]], "relaxed_in": "r²SCAN", "starting_structure": "a calculated one, made by putting other elements into a structure from the Materials Project or the Crystallography Open Database and relaxing it with the learned potential PET-OMat"}, "ground_state": {"method": "r²SCAN", "program": "our DFT code", "energy_above_hull_meV_per_atom": 69, "magnetic_order": "none"}, "notes_on_the_results": {"notes": ["By Löwdin's projections, V's d orbitals hold 3.97 electrons, and dxy + dx²−y² − (dxz + dyz)/2 − dz² is −0.01, with z along the axis of Vzz. These counts move charge from anions to cations, so they compare only between sites with like neighbours, and to about 0.03 electron. A positive imbalance makes Vzz more positive, but uneven p orbitals, which aren't counted, often outweigh it.", "At Zr, Ni and P, a coarser mesh of k-points may change the gradient by up to a quarter, or by 0.04 × 10²¹ V/m² where it is small."]}, "run_times": {"this_property": ["Our DFT code, r²SCAN single point with electric field gradients, 2 runs (13 atoms): 13 s (648 k-points) and 17 s (1,029 k-points) on 16 vCPUs (AMD EPYC).", "Our DFT code, r²SCAN single point (13 atoms, 648 k-points): 17 s on 16 vCPUs (AMD EPYC).", "Together these used 13 vCPU-minutes."]}}